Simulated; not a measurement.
{"formula": "La2RhPd4Sb3", "space_group": "P-4m2", "property": "optical response and colour of a metal", "method": {"name": "r²SCAN", "program": "dft", "known_error": "In our tests on 21 metals, its reflectance near 633 nm missed the measured one by 4 percentage points in the median, but by 19 to 28 in copper, TiN and AuAl₂, and in an earlier test by 38 in VN."}, "notes": ["The spectrum is that of independent particles, without local fields or spin–orbit coupling. The free electrons' damping isn't calculated, but taken as 0.1 eV. The transitions between bands are smeared by 0.1 eV, and their lifetimes, which would smooth peaks and dips, are left out.", "A reflectance is a flat surface's at normal incidence, and the colour is that of its mirror reflection in daylight. They and ε are means over polarisations. The film is free-standing and has that mean ε, and the sunlight is AM1.5G. The sphere is far smaller than the wavelength, and a value for a range is a mean over photon energy.", "r²SCAN misplaces the f levels of La, so the transitions from or to them are unreliable.", "The lowest plasmon is taken as the first energy at which ε₁ rises through zero with an ε₂ under 2, or under 5 if that zero is sharp. The strongest peak of energy loss can lie far higher. Over 8 eV ε₁ often grazes zero, so the plasmon can be many eV wide, and another zero could have counted. Its energy hasn't been tested against measurement."], "values": {"unscreened_plasma_energy_of_free_electrons_eV": 3.36, "least_unscreened_plasma_energy_over_polarisations_eV": 1.95, "polarisation_of_plasmon_and_onset": "across c", "lowest_plasmon_eV": 12.88, "interband_onset_eV": null, "reflectance_percent": {"450 nm": 40, "550 nm": 45, "633 nm": 47, "650 nm": 49}, "permittivity_at_633_nm": {"ε1": -1.1, "ε2": 12}, "interband_ε2": {"0.5 eV": 53, "0.75 eV": 39, "1 eV": 30, "1.25 eV": 21, "1.5 eV": 19, "2 eV": 12, "3 eV": 10, "5 eV": 7.6}, "plasmonic_quality_−ε1/ε2_at_633_nm": 0.09, "colour_CIELAB": {"L*": 72, "a*": 1, "b*": 4, "C*": 4}, "sunlight_absorbed_by_an_opaque_piece_percent": 46, "daylight_through_a_10_nm_film_percent": 36, "width_of_hyperbolic_range_eV": 0.0, "absorption_of_a_small_sphere_in_water_um2_per_um3": {"400 to 700 nm": 20, "700 to 1350 nm": 7.3}, "mean_interband_ε2_from_800_to_2500_nm": 31}, "structure": {"cell": {"a": 4.39, "c": 11.255}, "sites": [["La", "2g", 0, 0.5, 0.2353], ["Rh", "1a", 0, 0, 0], ["Pd", "1c", 0.5, 0.5, 0.5], ["Pd", "1d", 0, 0, 0.5], ["Pd", "2g", 0, 0.5, 0.8597], ["Sb", "1b", 0.5, 0.5, 0], ["Sb", "2g", 0, 0.5, 0.6314]], "relaxed_in": "r²SCAN", "starting_structure": "a calculated one from the Alexandria database"}, "ground_state": {"method": "r²SCAN", "program": "dft", "energy_above_hull_meV_per_atom": 109, "magnetic_order": "none"}, "notes_on_the_results": {"notes": ["The free electrons' plasma energy is 3.36 eV (3.9 across c and 2.0 along c). The plasmon is given for light polarised across c, where the crystal conducts best. That polarisation's ε₁ first rises through zero at 1.98 eV, but with an ε₂ of 11 that is too damped to count as a plasmon. The lowest zero that is sharp, or has little loss, is the plasmon at 12.88 eV.", "For light polarised across c, the ε₂ of the transitions between bands is already over 1 at 0.3 eV, the lowest energy that is looked at, so no onset is given. A clear window, in which it stays under 1 just above the plasmon, is looked for only where the plasmon lies under 5 eV.", "At 633 nm, depending on the polarisation, it reflects 45% across c and 52% along c, a contrast of 7 points.", "The absorption of a small sphere of it in water has no strong, clear peak between 0.5 and 5 eV, but rises to 58 μm² per μm³ by 5 eV. The sphere's plasmon needs ε₁ near −3.5 and a small ε₂.", "From 4.84 eV to 5.56 eV, ε₁ is negative for one polarisation and positive for another, and that is the widest of several such stretches. But to count as hyperbolic it has to be larger in size than ε₂ in both, and no such range is 0.05 eV wide. Within that stretch it comes nearest at 5.28 eV, where ε is 0.94 + 6.7i across c and −1.7 + 8.5i along c."]}, "run_times": {"this_property": ["r²SCAN single point with independent-particle optics (10 atoms, 294 k-points, 147-point k-mesh for the optics, 192 bands, k·p interpolation between the k-points): 3.2 min on 4 vCPUs (Intel Xeon)."]}}